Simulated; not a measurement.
{"formula": "CaMg3In2", "space_group": "C2/m", "property": "plasma frequency and Fermi velocity", "method": {"name": "r²SCAN", "program": "The DFT code and BoltzTraP2 26.3.1", "known_error": "In our tests on 28 metals, its plasma frequencies missed the measured ones by 13% in the median and were mostly too high, most of all in the magnets Fe and FeSn, at 1.7 and 2.6 times the measured."}, "notes": ["BoltzTraP2 interpolated the bands from 516 irreducible k-points. The sums over the Fermi surface are at 300 K, without spin–orbit coupling. The plasma frequency is Drude's, unscreened. All electrons are taken to have one mean free path λ, which isn't calculated. Correlations that make electrons heavier are left out."], "values": {"plasma_frequency_eV": 3.87, "rms_fermi_velocity_1e5_m_per_s": 6.35, "resistivity_times_mean_free_path_1e-16_ohm_m2": 22.2, "lowest_plasma_frequency_eV": 2.9, "highest_plasma_frequency_eV": 4.39, "resistivity_times_mean_free_path_along_best_axis_1e-16_ohm_m2": 18.7, "resistivity_times_mean_free_path_along_worst_axis_1e-16_ohm_m2": 35.2}, "structure": {"cell": {"a": 17.447, "b": 4.753, "c": 7.754, "beta": 110.15}, "sites": [["Ca", "4i", 0.1166, 0, 0.1772], ["Mg", "4i", 0.072, 0, 0.697], ["Mg", "4i", 0.3048, 0, 0.0871], ["Mg", "4i", 0.372, 0, 0.5024], ["In", "4i", 0.2371, 0, 0.672], ["In", "4i", 0.4815, 0, 0.169]], "relaxed_in": "r²SCAN", "starting_structure": "a calculated one from the Alexandria database"}, "ground_state": {"method": "r²SCAN", "program": "dft", "energy_above_hull_meV_per_atom": 31, "magnetic_order": "none"}, "notes_on_the_results": {"notes": ["The plasma frequency is 4.39 eV along b, 4.14 at 24° from [10−1] and 2.90 at 20° from [101], with a root mean square of 3.87. On their own k-mesh, these sums have 0.36 states per eV and atom at the Fermi level.", "The resistivity times λ is 18.7 × 10⁻¹⁶ Ω m² along b, 18.9 at 25° from c and 35.2 at 19° from [101], with a harmonic mean of 22.2."]}, "run_times": {"this_property": ["r²SCAN single point with band energies, 5 runs (12 atoms, 160 k-points): from 10 s (bands at 72 k-points) to 37 s (bands at 320 k-points) on 16 vCPUs (AMD EPYC), summing to 2.0 min.", "BoltzTraP2, band interpolation and Boltzmann transport, 3 runs (12 atoms): from 3 s (6 bands, 72 irreducible k-points) to 5 s (6 bands, 516 irreducible k-points) on 4 vCPUs (AMD EPYC), summing to 12 s.", "Together these used 32 vCPU-minutes."]}}